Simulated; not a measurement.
{"title": "Diffusion of N through IrAl, as an interstitial", "series": ["Light impurities in IrAl, between the sites", "N in intermetallic compounds, between the sites"], "method": "Plane-wave PAW DFT in VASP 6.6.1, in a neutral periodic cell of the ideal crystal, of fixed size, with no spin–orbit coupling. The supercells have no spin, though PBEsol tested the guest's main structures for a moment. The learned potentials PET-OMat-S 1.0 and PET-MAD-S 1.6 proposed structures and shaped the optimiser's steps, and give none of the values. r²SCAN relaxed them with quicker settings: a coarse 2×2×2 k-mesh, a smearing of 0.2 eV, a cutoff of 400 eV, and softer PAW datasets, some with fewer semicore shells. Those also gave the guest's force constants, by central differences with the host held still. Its final energies are single points at 500 eV, with the recommended or harder datasets, on a 5×5×5 mesh in the coarse mesh's density (Harris's energy), extrapolated from a smearing of 0.1 eV to none. For those each structure was given any symmetry that it had within 0.1 Å, and stretched to those datasets' lattice, which was relaxed at 800 eV. r²SCAN+rVV10, PBEsol and RPBE gave single points at those structures on the coarse mesh, stretched to each one's own lattice (for r²SCAN+rVV10 only to first order, by the pressure), and take r²SCAN's correction for the mesh and its force constants. Each relaxed its own gases and elements.", "search": "Between them the potentials found 6 forms and tried 52 paths. r²SCAN's runs on those that could matter numbered 7 for single points, 2 for relaxations and 2 for searches for saddles. Each new saddle that converged was followed down to its ends. Twenty random cases were searched again, harder and from another seed but with the same potentials. They gave no path that was over 0.02 eV (1%) lower. The guest may push out a host atom that stays near, but the crystal has no other defect. In a real film, grain boundaries are often much faster than the lattice.", "definitions": "A migration barrier is the highest saddle of the lowest path found on which the guest can travel without end in those directions, over its lowest form. Directions are on the conventional cell's three axes. The diffusivity is a lone interstitial's, from harmonic transition-state theory for each hop found, summed over the crystal's network of them. It counts only the guest's own vibrations, and leaves out the host's, tunnelling, recrossing, expansion, melting and changes of phase. The theory fails where a barrier is under a few kT, and an error of 0.1 eV is 0.75 decades at 400 °C. The activation energy and D₀ are those of the tangent to ln D against 1/kT. The permeability is the interstitials' steady flux times a film's thickness, with 1 bar of each named gas on one side and no guest on the other. It assumes a dilute solution, surfaces in equilibrium with the gases, and that no compound of the guest forms, so under a reactive gas it's only a coefficient, to be scaled down to the guest's real activity. A relaxation volume is the defect's swelling of the crystal at a fixed shape: the rise in the cell's pressure times its volume, over the bulk modulus for an even scaling of the perfect crystal. A free crystal's can differ much where the crystal is anisotropic or its atoms shift under pressure, and a small one even in sign. The strain energy is roughly what the even swelling would release, and hasn't been taken off.", "known_errors": "The main method was set against measurements of B, C, N or O in compounds: 1 of its activation energies was off by 8% (0.17 eV too high). That had too few cases for a verdict. Any other quantity here is unchecked. In tests, a still finer mesh moved barriers by up to 0.04 eV (3%) in eight cases, harder datasets at 600 eV by up to 0.01 eV (1%) in six, and a self-consistent density by as much in five. The fine mesh's own correction can be 0.2 eV (about 10%), so the path that the coarse one chose may not be quite the lowest. The cell's size wasn't tested. Relaxation volumes come from the coarse mesh, and were up to 12% off for five interstitials, and probably about 20% for copper's vacancy, though one doubtful test gave 50%. A hop that seemed to lie well under the highest had only one single point, which can miss its top.", "doubts": ["Some of these results are doubtful; see the notes after them."], "host": {"name": "IrAl", "structure": "CsCl type", "space_group": "Pm-3m (221)", "r²SCAN lattice constants, Å": [2.994, 2.994, 2.994], "r²SCAN bulk modulus, under a uniform stretch with no relaxation, GPa": 253, "supercell": "108 sites, about 13 Å or more from their images", "formation energy, eV per atom": {"r²SCAN": -1.07, "r²SCAN+rVV10": -1.06, "PBEsol": -0.94, "RPBE": -0.94}, "r²SCAN mean Bader charges, e": {"Ir": -2.25, "Al": 2.25}}, "traps": "In r²SCAN, the Al vacancy binds this guest by 0.18 eV. In r²SCAN, the Ir vacancy binds this guest by 2.50 eV. With vacancies in equilibrium, r²SCAN has at most about 10^-13 of the guests as interstitials at 400 °C. So a measured diffusivity would be that much lower, unless the guest moves faster with vacancies, which wasn't calculated. Such traps lower the effective diffusivity, but not the steady permeation by interstitials.", "values": {"migration barrier in all three dimensions, eV": {"static": {"r²SCAN": 0.55, "r²SCAN+rVV10": 0.56, "PBEsol": 0.57, "RPBE": 0.49}, "with zero-point energies": {"r²SCAN": 0.54, "r²SCAN+rVV10": 0.55, "PBEsol": 0.56, "RPBE": 0.46}}, "agreement": "r²SCAN, r²SCAN+rVV10, PBEsol and RPBE put the lowest static barrier from 0.49 to 0.57 eV, a spread of 15% of r²SCAN's value.", "diffusivity": {"log₁₀ D, with D in m²/s": {"100 °C": {"r²SCAN": -14.3, "r²SCAN+rVV10": -14.4, "PBEsol": -14.6, "RPBE": -13.3}, "400 °C": {"r²SCAN": -10.9, "r²SCAN+rVV10": -11.0, "PBEsol": -11.1, "RPBE": -10.4}, "800 °C": {"r²SCAN": -9.4, "r²SCAN+rVV10": -9.4, "PBEsol": -9.5, "RPBE": -9.0}}, "activation energy at 400 °C, eV": {"r²SCAN": 0.56, "r²SCAN+rVV10": 0.57, "PBEsol": 0.58, "RPBE": 0.49}, "log₁₀ D₀ at 400 °C, with D₀ in m²/s": {"r²SCAN": -6.7, "r²SCAN+rVV10": -6.7, "PBEsol": -6.8, "RPBE": -6.8}}, "log₁₀ of the permeability, in atoms m⁻¹ s⁻¹": {"under N₂": {"100 °C": {"r²SCAN": -34.5, "r²SCAN+rVV10": -33.3, "PBEsol": -29.3, "RPBE": -33.6}, "400 °C": {"r²SCAN": -10.9, "r²SCAN+rVV10": -10.2, "PBEsol": -8.0, "RPBE": -10.4}, "800 °C": {"r²SCAN": 0.1, "r²SCAN+rVV10": 0.5, "PBEsol": 1.9, "RPBE": 0.4}}, "under NH₃ and H₂": {"100 °C": {"r²SCAN": -37.8, "r²SCAN+rVV10": -36.6, "PBEsol": -35.8, "RPBE": -34.7}, "400 °C": {"r²SCAN": -10.2, "r²SCAN+rVV10": -9.5, "PBEsol": -9.1, "RPBE": -8.5}, "800 °C": {"r²SCAN": 2.9, "r²SCAN+rVV10": 3.3, "PBEsol": 3.5, "RPBE": 3.9}}}}, "the lowest form, in r²SCAN": {"note": "This is the lowest form only without vibrations. With zero-point energies one whose nearest atoms are 4 Al and 2 Ir lies 0.01 eV under it, and the values with vibrations count that one.", "form": "The guest lies 1.57 Å from the nearest site, which is one of Ir.", "guest's nearest atoms' distances, Å": {"Al": [1.85, 1.85, 2.39, 2.39], "Ir": [1.97, 1.97]}, "guest's Bader charge, e": -1.79, "guest's Bader volume, Å³": 10.0, "quanta of the guest's vibrations, meV": [56, 71, 107], "relaxation volume, Å³": 10.9, "strain energy of the fixed cell, eV": 0.06, "atoms around the guest (x y z from it, Å)": "Al -1.06 0.00 -1.52; Al -1.06 0.00 1.52; Ir 0.55 1.89 0.00; Ir 0.55 -1.89 0.00; Al 1.91 0.00 -1.44; Al 1.91 0.00 1.44; Ir -2.53 -1.58 0.00; Ir -2.53 1.58 0.00; Ir 0.49 -1.53 2.97; Ir 0.49 1.53 -2.97; Ir 0.49 -1.53 -2.97; Ir 0.49 1.53 2.97"}, "the highest saddle for travel in all three dimensions, in r²SCAN": {"on a hop in which": "the guest moves 1.44 Å", "form": "The guest lies 1.56 Å from the nearest site, which is one of Al.", "guest's nearest atoms' distances, Å": {"Al": [1.78, 1.78], "Ir": [2.04, 2.27, 2.27]}, "guest's Bader charge, e": -1.66, "guest's Bader volume, Å³": 9.9, "quanta of the guest's vibrations across the path, meV": [74, 107], "relaxation volume, Å³": 11.9, "strain energy of the fixed cell, eV": 0.08, "atoms around the guest (x y z from it, Å)": "Al 0.35 -0.35 -1.71; Al 0.35 -0.35 1.71; Ir -1.44 1.44 0.00; Ir -1.09 -1.99 0.00; Ir 1.99 1.09 0.00; Ir 1.91 -1.91 0.00; Al -2.67 -0.30 1.44; Al 0.30 2.67 -1.44; Al 0.30 2.67 1.44; Al -2.67 -0.30 -1.44; Ir -1.21 1.21 2.99; Ir -1.21 1.21 -2.99"}, "path": {"about": "These hops can be repeated without end, with any steps between forms that differ by under 0.35 Å, which are taken to have no barrier and aren't listed. Energies here are r²SCAN's with the quicker settings, which can be 0.1 eV or more off, over form A, which is the lowest. A form with no energy wasn't fully relaxed in DFT, and its shape may be a learned potential's.", "forms": {"A": {"energy, eV": 0.0, "form": "The guest lies 1.57 Å from the nearest site, which is one of Ir.", "guest's nearest atoms' distances, Å": {"Al": [1.85, 1.85, 2.39, 2.39], "Ir": [1.97, 1.97]}}}, "hops": [{"from": "A", "to": "A", "top, eV": null, "note": "No saddle was shown to join these forms. The path is a learned potential's or a straight one, which DFT checked only by single points."}, {"from": "A", "to": "A", "in which": "the guest moves 1.44 Å", "top, eV": 0.56}]}, "notes_on_the_results": {"doubts": ["In r²SCAN, vacancies of all its elements, in the crystal's own proportions, cost only -0.02 eV each. So the real crystal is probably full of them, and the ideal one may describe it poorly."]}, "run_times": ["a perfect crystal, relaxed in r²SCAN in VASP, 4 runs (1 to 2 atoms): 28 to 86 s each on 32 vCPUs (AMD EPYC, Intel Xeon).", "a perfect crystal, relaxed in PBEsol in VASP, 3 runs (1 to 2 atoms): 27 to 42 s each on 32 vCPUs (AMD EPYC).", "a perfect crystal, relaxed in RPBE in VASP, 3 runs (1 to 2 atoms): 27 to 52 s each on 32 vCPUs (AMD EPYC).", "a perfect crystal, relaxed in r²SCAN+rVV10 in VASP, 3 runs (1 to 2 atoms): 52 to 92 s each on 32 vCPUs (AMD EPYC, Intel Xeon).", "a reference gas, relaxed in r²SCAN in VASP, with its vibrations, 3 runs (2 to 4 atoms): 197 to 542 s each on 16 vCPUs (AMD EPYC).", "a reference gas, relaxed in PBEsol in VASP, with its vibrations, 3 runs (2 to 4 atoms): 131 to 211 s each on 16 vCPUs (AMD EPYC).", "a reference gas, relaxed in RPBE in VASP, with its vibrations, 3 runs (2 to 4 atoms): 90 to 210 s each on 16 vCPUs (AMD EPYC).", "a reference gas, relaxed in r²SCAN+rVV10 in VASP, with its vibrations, 3 runs (2 to 4 atoms): 550 to 1,448 s each on 16 vCPUs (AMD EPYC).", "single points in r²SCAN and r²SCAN+rVV10 in VASP, with Bader charges by critic2, and r²SCAN's levels on the fine mesh, 5 runs (108 to 109 atoms): 1,944 to 4,015 s each on 32 vCPUs (AMD EPYC, Intel Xeon).", "a PBEsol single point in VASP, on the coarse mesh, 5 runs (108 to 109 atoms): 463 to 764 s each on 16 vCPUs (AMD EPYC, Intel Xeon).", "a RPBE single point in VASP, on the coarse mesh, 5 runs (108 to 109 atoms): 495 to 1,097 s each on 16 vCPUs (AMD EPYC, Intel Xeon).", "a search for forms and paths with the learned potential PET-OMat-S 1.0, which only proposes structures (109 atoms): 205 s on 8 vCPUs (Intel Xeon).", "a search for forms and paths with the learned potential PET-MAD-S 1.6, which only proposes structures (109 atoms): 558 s on 8 vCPUs (AMD EPYC).", "the choice of the next runs, with any further paths from the learned potential PET-OMat-S 1.0, 4 runs: 2 to 20 s each on 4 vCPUs (AMD EPYC, Intel Xeon).", "a r²SCAN single point in VASP, to screen a proposed structure, 7 runs (109 atoms): 382 to 996 s each on 16 vCPUs (AMD EPYC, Intel Xeon).", "a r²SCAN relaxation in VASP, with the guest's force constants, 2 runs (109 atoms): 2,121 to 3,689 s each on 32 vCPUs (AMD EPYC, Intel Xeon).", "a r²SCAN search for a saddle in VASP, with the guest's force constants and a descent to its ends, 2 runs (109 atoms): 2,293 to 3,167 s each on 32 vCPUs (AMD EPYC, Intel Xeon).", "PBEsol single points in VASP, with and without spin, 2 runs (109 atoms): 1,548 to 1,643 s each on 16 vCPUs (AMD EPYC)."]}